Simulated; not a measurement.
{"formula": "HgCdS2", "space_group": "P-4m2", "property": "second-order optical susceptibility", "method": {"name": "r²SCAN perturbation theory to third order, for the electrons at low frequency with the ions held, on the structure from r²SCAN+rVV10", "program": "The DFT code, with our own scripts for the figures over directions", "known_error": "The error of these figures isn't known, since our tests against measurement counted no such run."}, "notes": ["The response has local fields but no excitons, and keeps r²SCAN's own gap, which is about 0.6 eV on its k-mesh, though a mesh can miss the band edges.", "A direction in square brackets is a lattice vector's.", "The values leave out spin–orbit coupling.", "The remaining notes are on the crystal's structure and ground state.", "Without spin–orbit coupling, a narrow gap in r²SCAN+rVV10 of a compound of Sb, Te, Hg or Tl can be too wide as well as too narrow."], "caution": "Some of these results are doubtful; see the notes after them.", "structure": {"cell": {"a": 4.16, "c": 5.85}, "sites": [["Hg", "1a", 0, 0, 0], ["Cd", "1c", 0.5, 0.5, 0.5], ["S", "2g", 0, 0.5, 0.2533]], "relaxed_in": "r²SCAN+rVV10", "starting_structure": "a calculated one from the Open Quantum Materials Database"}, "values": {"powder_d_pm_per_V": null, "largest_d_with_pump_and_harmonic_polarised_alike_pm_per_V": null}, "ground_state": {"method": "r²SCAN+rVV10", "program": "dft", "energy_above_hull_meV_per_atom": 26, "magnetic_order": "none"}, "notes_on_the_results": {"notes": ["This run failed a check, so its figures are only in these notes, as calculated, and aren't given as values. In r²SCAN+rVV10 the least direct gap is only 0.60 eV, under our limit of 0.7 eV, below which a response of third order depends strongly on the gap, and may not be converged.", "d = χ⁽²⁾/2 in pm/V, with x, y and z along a, b and c: d₃₁ = −54.6, and symmetry gives the rest.", "Kurtz and Perry's root mean square over orientations, as for a powder, is 46.2 pm/V. With the pump and its harmonic polarised alike, d reaches 63.1 pm/V, along [201].", "The electrons' refractive index at low frequency is 2.724 for light polarised across c and 2.690 along it. Miller's ratio, the powder's d over the cube of the mean susceptibility of 6.36, is 0.179 pm/V. The run bounds its own numerical error at 0.13 pm/V in an entry of d."]}, "run_times": {"this_property": ["r²SCAN DFPT Raman tensors and χ⁽²⁾ with their ground state (4 atoms, 144 k-points, 1,296-point k-mesh for the density and further k-points of its own for the field's response): 75 s on 16 vCPUs (AMD EPYC)."]}}